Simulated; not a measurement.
{"formula": "ZnAl2S4", "space_group": "Fd-3m", "property": "relaxed structure and formation energy", "method": {"name": "r²SCAN", "program": "dft", "known_error": "On compounds other than oxides and halides in our tests, it missed measured formation enthalpies by 0.06 eV per atom and volumes by 1.6% on average. Its competing phases and elements may have used one too. Put on one zero, their energies agreed within 0.13 meV per atom in nine of ten, but about one magnetic run in fifty ended in another state."}, "notes": ["A learned potential took the relaxation's first steps, and DFT finished it. No distortion of lower symmetry was looked for, except any that an order of spins or orbitals brings, so the crystal may be unstable against one.", "The hull is built from a list of measured and predicted phases of these elements, in the same method. Most of those were relaxed by a learned potential and then loosely by DFT, which in a few left the potential's cell as it was.", "The formation energy is relative to hcp Zn, fcc Al and orthorhombic S₈.", "The gap in r²SCAN is typically 20 to 30% too narrow, by our tests."], "values": {"formation_energy_eV_per_atom": -1.203, "energy_above_hull_meV_per_atom": 0, "cohesive_energy_eV_per_atom": 4.13, "band_gap_eV": 2.92, "gap_is_direct": false, "least_direct_gap_eV": 2.93, "density_g_per_cm3": 3.27, "volume_Å3_per_atom": 17.95, "magnetic_order": "none", "dimensions_of_bonding": 3, "is_polar": false, "nearest_neighbours_Å": {"Zn–S": 2.33, "Al–S": 2.41}, "neighbours": {"Zn": "4 S at 2.33 Å [ZnS₄ tetrahedron]", "Al": "6 S at 2.41 Å [AlS₆ octahedron, angles 85 to 95°]", "S": "1 Zn at 2.33 Å and 3 Al at 2.41 Å"}, "shortest_distances_of_other_pairs_Å": {"Al–Al": 3.54}, "lowest_mixture_of_other_formulas": [{"formula": "Zn2Al2S5", "space_group": "P2_1", "share_of_atoms": 0.643, "formation_energy_eV_per_atom": -1.14, "structure_is_from": "the Materials Project"}, {"formula": "Al2S3", "space_group": "I4_1/amd", "share_of_atoms": 0.357, "formation_energy_eV_per_atom": -1.244, "structure_is_from": "the Materials Project"}], "energy_above_that_mixture_meV_per_atom": -27}, "measured": ["Measured at an unlisted temperature: a = 10.005 Å (Steigmann, Acta Crystallographica 23, 142, 1967; COD 2310489). The relaxed volume is 0.4% larger. In the measured cell, the relaxed fractional coordinates put every atom within 0.10 Å of its measured place. One Zn atom's 4 nearest S in the measured crystal lie at a mean of 2.43 Å, and in the relaxed one the same atoms lie at a mean of 2.33 Å. Either the calculation or the measurement may be at fault, since published coordinates are often much less sure than the cell.", "Measured: band gap 3.42 eV (spinel).", "Measured: band gap 3.5 eV (single crystal, 300 K, optical absorption edge).", "Measured: density 3.306 g/cm³ (spinel, X-ray density).", "Measured: density 3.25 g/cm³ (spinel, experimental density).", "Measured: density 3.3 g/cm³ (spinel).", "Measured: volume 17.88 Å³/atom (diffraction)."], "structure": {"origin_choice": 2, "cell": {"a": 10.017}, "sites": [["Zn", "8a", 0.125, 0.125, 0.125], ["Al", "16d", 0.5, 0.5, 0.5], ["S", "32e", 0.2593, 0.2593, 0.2593]], "relaxed_in": "r²SCAN", "before_relaxation": {"source": "a measured one from the Crystallography Open Database", "space_group": "Fd-3m", "origin_choice": 2, "cell": {"a": 10.005}, "sites": [["Zn", "8a", 0.125, 0.125, 0.125], ["Al", "16d", 0.5, 0.5, 0.5], ["S", "32e", 0.265, 0.265, 0.265]]}}, "notes_on_the_results": {"notes": ["Through its 4 S, Zn shares corners with 12 Al. Through its 6 S, Al shares edges with 6 Al, and corners with 6 Zn.", "Another structure of this formula, one from the Materials Project in space group I-4, lies 4 meV per atom above the crystal, which counts as a tie, and its volume is about 16% larger.", "The relaxed crystal is itself among the listed phases, one from the Materials Project, and the Materials Project or the COD lists a sample in its space group.", "No moments survive from a start with parallel spins.", "The band gap is indirect, from a point near k = (0.33, 0.33, 0) to Γ. At their nearest, the two edges' k-points lie 0.30 Å⁻¹ apart. The least direct gap lies at Γ. Here k is in the reciprocal axes of the conventional cell."]}, "run_times": {"relaxation_and_ground_state": ["r²SCAN single point, 2 runs (14 atoms): 8 s (6×6×6 k-mesh) and 12 s (4×4×4 k-mesh, spin-polarised) on 4 vCPUs (Intel Xeon).", "r²SCAN relaxation (14 atoms, 4×4×4 k-mesh, 4 steps): 7 s on 4 vCPUs (Intel Xeon).", "r²SCAN single point with band energies, 2 runs (14 atoms, 4×4×4 k-mesh): 8 s (bands at 9 k-points) and 12 s (bands at 21 k-points) on 4 vCPUs (Intel Xeon).", "Together these used 3.1 vCPU-minutes."]}}